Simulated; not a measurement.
{"formula": "MnFePd3", "space_group": "C2/m", "property": "relaxed structure and formation energy", "method": {"name": "r²SCAN", "program": "dft", "known_error": "On magnetic metals in our tests, it missed measured formation enthalpies by 0.08 eV per atom and volumes by 2% on average. Its competing phases and elements may have used any of our builds. Put on one zero, their energies agreed within 0.13 meV per atom in nine of ten, but about one magnetic run in fifty ended in another state."}, "notes": ["A learned potential took the relaxation's first steps, and DFT finished it. No distortion of lower symmetry was looked for, except any that an order of spins or orbitals brings, so the crystal may be unstable against one.", "The hull is built from a list of measured and predicted phases of these elements, in the same method. Most of those were relaxed by a learned potential and then loosely by DFT, which in a few left the potential's cell as it was.", "In our tests the cohesive energies of 22 transition metals missed by 0.4 eV per atom on average, and a compound carries its elements' errors in proportion.", "The states at the Fermi level are averaged over about 0.1 eV.", "A label such as Pd1 counts that element's sites, in the structure's order.", "Our list of phases has no other structure of this formula, so none was compared.", "r²SCAN puts the magnetic metals Cr, Fe and Co too low in energy beside many of their compounds, so one that has been made can seem unstable, most of all where that element is among its competing phases. In our tests, the formation energies of CoSb, Co₂P, Zr₂Co, HfCo₂, FeGe, FeSi and Cr₃Si lay about 0.1 to 0.2 eV per atom above measured ones, but those of Pt's alloys with Cr or Fe (CrPt₃, FePt, FePt₃ and Fe₃Pt) lay about as far below.", "r²SCAN can give a metal moments that are too large, or that the real one lacks, and can choose the wrong order."], "values": {"formation_energy_eV_per_atom": -0.282, "energy_above_hull_meV_per_atom": 41, "cohesive_energy_eV_per_atom": 4.32, "band_gap_eV": 0.0, "states_at_fermi_level_per_eV_per_atom": 0.48, "unenhanced_sommerfeld_coefficient_mJ_per_K2_per_mol_of_atoms": 1.12, "density_g_per_cm3": 9.9, "volume_Å3_per_atom": 14.42, "magnetic_order": "antiferromagnetic", "kind_of_order_is_decided_in_this_method": true, "net_moment_μB_per_formula_unit": 0.0, "dimensions_of_bonding": 3, "is_polar": false, "nearest_neighbours_Å": {"Fe–Fe": 2.46, "Mn–Pd": 2.63}, "neighbours": {"Mn": "8 Pd at 2.63 to 2.73 Å, 2 Mn at 2.85 Å and 2 Fe at 2.88 Å [cuboctahedron]", "Fe": "1 Fe at 2.46 Å, 9 Pd at 2.66 to 2.77 Å and 2 Mn at 2.88 Å [cuboctahedron]", "Pd1": "1 Mn at 2.63 Å, 4 Fe (2 at 2.66 and 2 at 2.71 Å) and 7 Pd at 2.67 to 2.80 Å [cuboctahedron]", "Pd2": "4 Mn (2 at 2.66, 1 at 2.69 and 1 at 2.73 Å), 3 Fe (2 at 2.75 and 1 at 2.77 Å) and 5 Pd (2 at 2.77, 1 at 2.79 and 2 at 2.82 Å) [cuboctahedron]", "Pd3": "3 Mn at 2.64 Å, 2 Fe at 2.69 and 2.75 Å and 7 Pd (4 at 2.80, 2 at 2.82 and 1 at 2.83 Å) [cuboctahedron]"}, "lowest_mixture_of_other_formulas": [{"formula": "MnPd2", "space_group": "Pnma", "share_of_atoms": 0.6, "formation_energy_eV_per_atom": -0.454, "structure_is_from": "the Materials Project"}, {"formula": "FePd2", "space_group": "I4/mmm", "share_of_atoms": 0.24, "formation_energy_eV_per_atom": -0.161, "structure_is_from": "Alexandria"}, {"formula": "Fe3Pd", "space_group": "P4/nmm", "share_of_atoms": 0.16, "formation_energy_eV_per_atom": -0.07, "structure_is_from": "our own calculations"}], "energy_above_that_mixture_meV_per_atom": 41}, "structure": {"cell": {"a": 13.528, "b": 3.958, "c": 5.426, "beta": 97.02}, "sites": [["Mn", "4i", 0.1991, 0, 0.3438], ["Fe", "4i", 0.4084, 0, 0.9694], ["Pd", "4i", 0.0035, 0, 0.2471], ["Pd", "4i", 0.2037, 0, 0.849], ["Pd", "4i", 0.3945, 0, 0.4599]], "relaxed_in": "r²SCAN", "before_relaxation": {"source": "a calculated one from the Alexandria database", "space_group": "C2/m", "cell": {"a": 13.476, "b": 4.032, "c": 5.451, "beta": 95.73}, "sites": [["Mn", "4i", 0.1969, 0, 0.3361], ["Fe", "4i", 0.4079, 0, 0.983], ["Pd", "4i", 0.0022, 0, 0.2452], ["Pd", "4i", 0.2054, 0, 0.8447], ["Pd", "4i", 0.3927, 0, 0.4694]]}}, "notes_on_the_results": {"notes": ["The formation energy is relative to antiferromagnetic δ-Mn (lower in r²SCAN than its usual form), ferromagnetic bcc Fe and fcc Pd (ferromagnetic in r²SCAN, unlike the real metal; the moments lower that metal by about 10 meV per Pd atom)."]}, "run_times": {"relaxation_and_ground_state": ["The learned potential PET-OMat, first guess at the structure, which DFT may not use (10 atoms): 8 s on 4 vCPUs (Intel Xeon).", "r²SCAN single point (10 atoms, 72 k-points, spin-polarised): 19 s on 4 vCPUs (AMD EPYC).", "r²SCAN single point, 30 runs (spin-polarised): from 11 s (10 atoms, 320 k-points, light settings) to 46 s (20 atoms, 192 k-points, light settings) on 16 vCPUs, summing to 11 min.", "r²SCAN relaxation, 5 runs (spin-polarised): from 25 s (10 atoms, 240 k-points, 5 steps) to 48 s (20 atoms, 135 k-points, 8 steps) on 16 vCPUs (AMD EPYC), summing to 3.2 min.", "r²SCAN single point with band energies (20 atoms, 324 k-points, bands at 232 k-points, spin-polarised): 95 s on 16 vCPUs (AMD EPYC).", "Together these used 4.2 vCPU-hours."]}}